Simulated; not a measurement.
{"formula": "WSe2", "space_group": "P6_3/mmc", "property": "point defect", "of": {"defect": "Pt on W's site"}, "method": {"name": "r²SCAN+rVV10 supercell at one k-point, searched from several starting structures in PBEsol, corrected for its size, and set against HSE06's band edges, with the energies of the states that are stable or nearly so from a larger supercell of 114 atoms", "program": "VASP 6.6.1, with our DFT code for the band edges and the permittivity, and pydefect 0.10.1 for the correction", "known_error": "Twenty-nine levels of Ti to Cu, nearly all in tetrahedral semiconductors, were 0.2 eV from measured ones on average, but both in gaps of over 3.5 eV were 0.8 too high; formation energies were 0.5 eV off for Schottky and Frenkel pairs, nearly all in halides, and a like calculation of neutral oxygen vacancies was 0.8 eV off; those tests had no larger supercell and no 4d or 5d guest."}, "notes": ["Charges from +2 to −4 were calculated, in a supercell of 54 atoms whose images lie 9.9 Å apart. There, at one mean-value k-point, away from Γ, VASP relaxed 37 defect structures with PBEsol, and then, with r²SCAN+rVV10, the best at each charge that the defect held. A relaxation stops, often at its first step in the second functional, once it is predicted to gain under 4 meV more in the first or 8 meV in the second, and that gain is counted. One that runs out of steps may have up to 50 meV left. The size correction (after Kumagai and Oba) uses a static permittivity of 6.4 to 14.6 by axis.", "Spin–orbit coupling is left out, though it is strong in the 5d shell of Pt, so any level or spin that involves that shell is less sure.", "The remaining notes are on the crystal's structure and ground state.", "The gap in r²SCAN+rVV10 is typically 20 to 30% too narrow, by our tests."], "caution": "Some of these results are doubtful; see the notes after them.", "values": {"host_band_gap_eV": 1.5, "stable_charges": [1, 0, -1, -2], "transition_levels": [{"charges": "+1/0", "above_valence_band_eV": 0.22, "below_conduction_band_eV": 1.28}, {"charges": "0/-1", "above_valence_band_eV": 0.8, "below_conduction_band_eV": 0.7}, {"charges": "-1/-2", "above_valence_band_eV": 1.38, "below_conduction_band_eV": 0.12}], "formation_energy_with_fermi_level_at_valence_band_top_eV": {"+2": 3.35, "+1": 2.82, "0": 3.04, "-1": 3.84, "-2": 5.22, "-3": 7.34, "-4": 8.95}, "formation_energy_with_fermi_level_in_mid_gap_eV": 3.04, "growth_for_these_energies": {"favours_the_defect": "most", "chemical_potentials_from_elements_at_0_K_eV": {"Pt": -0.2, "W": -0.72}, "in_equilibrium_with": ["solid PtSe₂ from the Materials Project"]}, "unpaired_electrons": {"+1": 1, "0": null, "-1": 1, "-2": 0}, "capture_of_a_carrier": {"charge_before": -1, "captures": "hole", "zero_phonon_line_eV": 0.8, "relaxation_energy_eV": 0.08, "mean_phonon_energy_meV": null, "huang_rhys_factor": null, "classical_barrier_to_nonradiative_capture_eV": null, "emission_peak_if_radiative_eV": 0.72, "emission_width_at_300_K_eV": 0.15}}, "structure": {"cell": {"a": 3.3, "c": 13.149}, "sites": [["W", "2c", "1/3", "2/3", 0.25], ["Se", "4f", "1/3", "2/3", 0.6233]], "relaxed_in": "r²SCAN+rVV10", "starting_structure": "a measured one from the Crystallography Open Database"}, "ground_state": {"method": "r²SCAN+rVV10", "program": "our DFT code", "energy_above_hull_meV_per_atom": 0, "magnetic_order": "none"}, "notes_on_the_results": {"notes": ["Aligned by the mean electrostatic potential, HSE06's valence-band top lies 0.18 eV below r²SCAN+rVV10's, and its conduction-band bottom 0.20 eV above r²SCAN+rVV10's, whose gap is 1.12 eV with the supercell's settings. These values leave out spin–orbit coupling, which narrows the ground state's gap by 0.08 eV. Unless it is said below, a deep level stays put while those edges move, so its depth changes by that edge's shift.", "With r²SCAN+rVV10, VASP also relaxed the states that are stable or nearly so in a larger supercell, of 114 atoms whose images lie 14.4 Å apart, and corrected them likewise. That changed their energies by +0.47 eV at +2, +0.12 eV at +1, +0.31 eV at +1 with the hole trapped, +0.31 eV at +1 with the hole trapped in another way, +0.23 eV at 0, +0.18 eV at −1, +0.21 eV at −2 and +0.32 eV at −3. The results include those changes, while the structures, the relaxation that follows a capture and any other state's energy are the first cell's. Counting from the valence-band top, the first cell alone gave (+1/0) at 0.12 eV; (0/−1) at 0.85 eV; (−1/−2) at 1.35 eV. A still larger cell might move the formation energy by up to as much again, either way.", "At a charge of 0, it has 5 Se at 2.44 to 2.59 Å and 2 W at 2.84 Å, where W had 6 Se at 2.53 Å (of which 1 Se is now 3.44 Å away), and lies 0.6 Å off the site. At a charge of −1, with one unpaired electron and 65% of the atoms' spin on three W, it has 5 Se at 2.42 to 2.63 Å and 2 W at 2.84 Å, where W had 6 Se at 2.53 Å (of which 1 Se is now 3.40 Å away), and lies 0.7 Å off the site. At a charge of +1, with one unpaired electron and 41% of the atoms' spin on one Se, it has 5 Se at 2.46 to 2.63 Å and 2 W at 2.92 Å, where W had 6 Se at 2.53 Å (of which 1 Se is now 3.05 Å away), and lies 0.5 Å off the site. At a charge of −2, it has 5 Se at 2.42 to 2.64 Å and 2 W at 2.82 Å, where W had 6 Se at 2.53 Å (of which 1 Se is now 3.40 Å away), and lies 0.7 Å off the site.", "At a charge of −4 it or the atoms near it can rearrange, but the best such structure that was found misses being stable by 0.73 eV where it comes nearest: it has 5 Se at 2.42 to 2.79 Å and 2 W at 2.81 Å, where W had 6 Se at 2.53 Å (of which 1 Se is now 3.39 Å away), and lies 0.7 Å off the site.", "At a charge of −1 the defect can capture a hole from the valence-band top, which frees 0.80 eV. The atoms then move, by 18.4 amu^½ Å in mass-weighted distance, and give 0.08 eV to phonons, so the emission peaks at 0.72 eV. They relax too little within the cell for the phonons' energy to be told from noise, but by a classical estimate the band is 0.15 eV wide at half its height at 300 K. As it came, that energy is 13 meV, for a Huang–Rhys factor of 5.9, which is only for information. The two states' parabolas cross 1.7 eV up, which is the classical barrier to capture without light. Any error in HSE06's gap passes into these energies. This isn't the light of a transition within Pt's own d or f shells, which wasn't calculated. With so little relaxation the barrier can't be told from noise either. In our tests in GaN, this method's emission peaks were 0.15 to 0.9 eV too low.", "Where Pt has a partly filled d or f shell, its levels are less sure, since r²SCAN misplaces such a shell. The spin isn't settled, since in the first supercell, with two unpaired electrons the charge of 0 lies only about 0.13 eV higher than with none. That near the conduction-band bottom, and at so high a charge, (−1/−2) may not lie in the gap at all, given the error of the correction for the cell's size.", "At a charge of −3, where it isn't stable, the last carriers may be the band's own, which only so small a cell holds near the defect. The level (−1/−2) lies inside r²SCAN's own conduction band, and would leave the gap if it moved with that edge to HSE06's. Each charge's spin was chosen at a k-point that splits degenerate levels, and in PBEsol unless another came close there, so a higher one may be the true one. An electron that might trap itself beside it wasn't sought. Only the nearest neighbours are listed, so longer bonds may be left out.", "The functionals r²SCAN+rVV10 and HSE06 agree that this defect can turn positive (a donor level) or negative (an acceptor level), and that it is stable at a charge of +1, 0, −1 and −2. A level counts here however deep it is, and needn't dope the crystal. Of the levels that can be compared, (−1/−2) differs most: r²SCAN+rVV10 and HSE06 put it 92% and 99% of the way up their gaps, and differ by 7% of the gap. These results aren't independent: the hybrid starts from r²SCAN+rVV10's structures and spins and tries no other charge, and r²SCAN+rVV10 takes HSE06's band edges. The defect wasn't calculated in DD-RSH-CAM.", "Across a series of dopants on W's site in this crystal, r²SCAN+rVV10, HSE06 and DD-RSH-CAM mostly agree on the trend of the levels that all three give as values. Among 15 dopants, 109 pairs of those levels have the same charges and lie at least 5% of the gap apart in some functional, and all three put 108 of these pairs in the same order. That leaves out any level that one of them doesn't settle, on which they may agree less. On whether a dopant can turn positive, negative, both or neither anywhere in the gap, they agree for 13 of the 15 whose stable charges all three give."]}, "run_times": {"this_property": ["Our DFT code, r²SCAN single point, 2 runs (6 atoms): 4 s (363 k-points) and 6 s (98 k-points) on 4 vCPUs.", "Our DFT code, r²SCAN single point with band energies, 3 runs (6 atoms): from 4 s (98 k-points, bands at 27 k-points) to 15 s (243 k-points, bands at 4 k-points) on 4 vCPUs, summing to 28 s.", "Our DFT code, HSE06 single point with band energies (6 atoms, 128 k-points, bands at 3 k-points): 21 s on 16 vCPUs (AMD EPYC).", "Our DFT code, r²SCAN DFPT Γ-point phonons, permittivity and Born charges with their ground state (6 atoms, 128 k-points, further k-points of its own for the field's response): 44 s on 4 vCPUs (AMD EPYC 9R45).", "pydefect, finite-size charge corrections, 55 runs: 2 to 6 s each on 4 vCPUs, summing to 2.9 min.", "Its runs, timed or not, include those on the perfect crystal, and any on an element, but not those behind its hull of competing phases."]}}